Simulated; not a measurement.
{"formula": "Hf2TiO6", "space_group": "P4_2/mnm", "property": "Seebeck coefficient against doping and temperature", "of": {"carriers": "holes"}, "method": {"name": "Boltzmann equation at a constant relaxation time, on r²SCAN's bands with spin–orbit coupling", "program": "The DFT code and BoltzTraP2 26.3.1", "known_error": "In our only tests with gaps over 1 eV in r²SCAN, on three oxides and TiCoSb, whose gaps reach 2.2 eV, it fell short of all 14 measured coefficients, typically by a third. Our checks add no k-points between the lines that a note describes, so a value can occasionally be off by several times what they show, above all where many bands cross near an edge, as in a supercell."}, "notes": ["Each mass is that of one parabolic band with as many holes and the same conductivity or Seebeck coefficient.", "The values without an axis are for grains of all orientations side by side.", "While one sign of carrier conducts, the coefficient depends on how the relaxation time changes with energy, and not on its length. The second set of values has scattering in proportion to the density of states, which in doped crystals missed measurements by more, nearly always falling short, and sometimes had the wrong sign.", "Doping only moves the Fermi level in the static crystal's bands, which is crude at 10²¹ per cm³. Phonon drag and polarons are left out, and whether the crystal can be so doped or so heated isn't calculated.", "The remaining notes are on the crystal's structure and ground state.", "In a wide-gap oxide of Ti, V, Nb, Ta, Mo or W, the gap in r²SCAN is typically 0 to 15% below the measured edge of absorption, by our tests."], "caution": "Some of these results are doubtful; see the notes after them.", "structure": {"cell": {"a": 4.756, "c": 9.4}, "sites": [["Hf", "4e", 0, 0, 0.3329], ["Ti", "2a", 0, 0, 0], ["O", "4f", 0.2956, 0.2956, 0], ["O", "8j", 0.3089, 0.3089, 0.3411]], "relaxed_in": "r²SCAN", "starting_structure": "a calculated one from the Alexandria database"}, "values": {"net_doping_per_cm3": [1e+18, 1e+19, 1e+20, 1e+21], "seebeck_coefficient_microvolt_per_K": {"300 K": [589, 391, 200, 59], "600 K": [676, 478, 283, 111], "900 K": [730, 532, 335, 154]}, "seebeck_coefficient_with_scattering_by_density_of_states_microvolt_per_K": {"300 K": [547, 350, 164, 35], "600 K": [630, 432, 238, 70], "900 K": [676, 478, 281, 99]}, "seebeck_coefficient_by_axis_microvolt_per_K": {"a": {"300 K": [588, 390, 200, 59], "600 K": [675, 477, 281, 111], "900 K": [730, 532, 335, 156]}, "c": {"300 K": [null, null, 203, null], "600 K": [679, 481, 285, 112], "900 K": [729, 531, 334, 150]}}, "conductivity_over_relaxation_time_1e18_per_ohm_m_s": {"300 K": [0.014, 0.14, 1.4, 13], "600 K": [0.013, 0.13, 1.3, 13], "900 K": [0.013, 0.13, 1.3, 12]}, "conductivity_over_relaxation_time_by_axis_1e18_per_ohm_m_s": {"a": {"300 K": [0.014, 0.14, 1.4, 14], "600 K": [0.014, 0.14, 1.4, 13], "900 K": [0.013, 0.13, 1.3, 12]}, "c": {"300 K": [null, null, 1.2, 12], "600 K": [0.012, 0.12, 1.2, 12], "900 K": [0.012, 0.12, 1.2, 11]}}, "fermi_level_below_the_valence_band_top_eV": {"300 K": [-0.11, -0.05, 0.02, 0.17], "600 K": [-0.28, -0.16, -0.03, 0.16], "900 K": [-0.47, -0.29, -0.1, 0.13]}, "conductivity_mass_in_electron_masses": {"300 K": [2.1, 2.1, 2.1, 2.1], "600 K": [2.1, 2.1, 2.1, 2.2], "900 K": [2.2, 2.2, 2.2, 2.3]}, "seebeck_mass_in_electron_masses": {"300 K": [2.1, 2.1, 2.1, 2.0], "600 K": [2.1, 2.1, 2.1, 2.0], "900 K": [2.1, 2.1, 2.1, 2.1]}, "highest_power_factor_over_relaxation_time_1e10_W_per_m_K2_s": {"300 K": 6.1, "600 K": 16, "900 K": 28}, "doping_at_that_power_factor_per_cm3": {"300 K": 2e+20, "600 K": 6e+20, "900 K": 1e+21}, "seebeck_coefficient_at_that_power_factor_microvolt_per_K": {"300 K": 136, "600 K": 140, "900 K": 154}, "gap_of_these_bands_eV": 3.07}, "ground_state": {"method": "r²SCAN", "program": "dft", "energy_above_hull_meV_per_atom": 50, "magnetic_order": "none"}, "notes_on_the_results": {"notes": ["The bands have a gap of 3.07 eV, against a gap of 3.07 eV without spin–orbit coupling.", "Within 0.3 eV of their top, the valence bands have maxima at Γ (one valley).", "The sums count the calculated bands' states within 1.2 eV of the band edges, with BoltzTraP2's limit on the Fermi function's argument (fd._FD_XMAX) set to 60. For the second set, our script finds the mean squared velocity at each energy in bins of 0.005 meV, on up to eight randomly shifted k-meshes.", "BoltzTraP2 interpolated the bands from 347 k-points that symmetry leaves distinct, and misses further points near the edges by about 1 meV. The crystal's lattice planes lie up to 9.4 Å apart, so each k-point near a band edge was put on a line of 12 across the zone, at right angles to those planes. As a check, the sums were repeated with lines of half as many, and with a Fourier series that is smoother from one line to the next, each time with other random shifts. That changes the given tables of Seebeck coefficients and conductivities by 5% or less, with a coefficient's size taken as at least 86 μV/K and at most 500. Any that it changes by over 5%, or doesn't give, is null, as is an axis's coefficient wherever its conductivity is. So is any mass or power factor that rests on one, or itself changes by over 10%, or whose best doping isn't settled.", "The highest power factor is sought among the dopings of 10¹⁷ to 10²¹ per cm³ that give the coefficient the carriers' own sign, and leave the Fermi level within 0.5 eV of the gap. At 900 K it is still rising at one of those limits."]}, "run_times": {"this_property": ["r²SCAN+SOC single point with band energies, 3 runs (18 atoms, 75 k-points): from 6 s (bands at 8 k-points) to 50 s (bands at 122 k-points) on 16 vCPUs (AMD EPYC), summing to 74 s.", "r²SCAN+SOC single point with band energies, 2 runs (18 atoms, 75 k-points): 53 s (bands at 113 k-points) and 65 s (bands at 112 k-points) on 16 vCPUs (Intel Xeon).", "BoltzTraP2, band interpolation and Boltzmann transport, 3 runs (18 atoms, 15 bands): from 16 s (193 irreducible k-points) to 20 s (347 irreducible k-points) on 4 vCPUs (AMD EPYC), summing to 52 s.", "BoltzTraP2, band interpolation and search for valleys (18 atoms, 15 bands, 128 irreducible k-points): 2 s on 4 vCPUs (AMD EPYC).", "Together these used 55 vCPU-minutes."]}}